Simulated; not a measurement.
{"material": "amorphous SiO₂/largely crystalline HfO₂ with an oxide layer of 75% Mg and 25% Ge", "family": "dipole layers between amorphous silica and largely crystalline hafnia", "design": {"dopant": "Ge", "codopant": "Mg", "share": 75}, "added_cations_1e14_per_cm2": {"Ge": 1.81, "Mg": 5.44}, "method": "Learned potentials made this structure. NEP89 quenched the two films, and PET-MAD relaxed them, and then, with every mass set to 25 u, melted the middle of the stack at 5000 K, held it at 3200 K for 4.5 ps, cooled it to 1400 K in 9 ps and then to 100 K, and relaxed it. r²SCAN at 500 eV (PAW, Γ point, dipole correction) then relaxed it for up to 12 steps, towards 0.12 eV/Å. Atoms tagged 0 stayed where the potentials put them, and those tagged 2 moved as one body. The undoped stacks' and crystalline oxides' values were calculated beforehand in the DFT code, with the same PAW files. A threshold shift is the vacuum step of a blank, which is the same stack with a layer of HfO₂, less this stack's.", "check_against_measurements": "This method missed its check: for six elements, differences between mean shifts were 0.32 V off, where 0.25 was allowed and predicting no change gives 0.44. That supports a large change's direction, and not its size. The other quantities are unchecked. No measured shift was compared for Ge.", "limits": "There is no silicon channel, gate metal or fixed charge, and the layer was put at the interface by hand. The potentials have no explicit long-range electrostatics. PET-MAD's energies favour large dipoles more than r²SCAN's do, so it probably exaggerates differences between layers. The slab's free faces can set its gap. The melt's height is fixed by an assumed volume for each oxide, which the added thickness mostly repeats.", "note": "This is one small glass. Its step scatters from glass to glass by 0.6 to 1.2 V, depending on the layer, so only the mean of many is a prediction. A state's shares are as the DFT code divides it among the atoms, and another division would give other shares.", "zero_of_the_shifts": "The blank only adds HfO₂ to HfO₂, which should shift nothing, yet its vacuum step lies 0.26 ± 0.05 V from that of the stack with no layer, for an unknown cause. So the zero of these shifts is unsure by about that much, and those from the blank were mostly more negative than the measured ones.", "threshold_shift_of_all_cells_V": {"mean": -0.305, "standard_error": 0.086, "cells": 127, "mean_from_the_stack_with_no_layer": -0.042}, "r2SCAN": {"vacuum_step_hafnia_less_silica_eV": 0.455, "slab_gap_eV": 3.392, "highest_filled_state_shares": {"O": 0.96, "Si": 0.0, "Hf": 0.04, "Mg": 0.0, "Ge": 0.0}, "lowest_empty_state_shares": {"O": 0.63, "Si": 0.26, "Hf": 0.04, "Mg": 0.04, "Ge": 0.04}, "threshold_shift_V": -2.044, "largest_force_left_eV_per_angstrom": 0.077, "dopants": {"Ge": {"effective_coordination_number": 4.26, "oxygen_bond_angstrom": 1.793, "share_of_its_oxygens_on_Si": 0.11, "share_of_its_oxygens_on_Hf": 0.89}, "Mg": {"effective_coordination_number": 4.34, "oxygen_bond_angstrom": 2.046, "share_of_its_oxygens_on_Si": 0.27, "share_of_its_oxygens_on_Hf": 0.85}}, "Si_O_Si_bridges": 45, "oxygens_on_one_Si": 7, "O_O_bonds": 0}, "structure_from_the_learned_potentials": {"cell_angstrom": [10.5, 10.5, 28.0], "elements": "O Si O O Si O O O O O O O Si Si O O Si Si O O Si O O O O O O Si Si O Si Si O Si Si Si O Si O O O Si Si O O O O O Si Si O O Si Si O O O O O O Si O O O O Si O O O O Si O O O O Hf O O Hf O O O O O O O Hf O O O O O O Hf O O O O Hf O O O Hf Hf O O Hf Hf O O O O O O O O Hf O Hf O Hf Hf O Hf O Hf O Hf O Hf Hf O Hf O O Hf O Hf Hf O O Hf O Hf O Mg O O O O Mg O Mg O Mg O O Mg Ge Ge Mg O", "tags": "111010100010011100000100100111111011000101011111000100100001010010110010122222112211112221212122112212111122211111121222122221212111212122211211111111111111111111", "positions_angstrom": [[2.218, 6.891, 9.388], [0.361, 6.702, 12.708], [10.399, 2.439, 11.148], [10.174, 3.996, 5.092], [5.005, 0.542, 13.697], [6.128, 1.006, 5.57], [5.383, 1.073, 9.964], [4.032, 7.667, 8.194], [0.287, 7.834, 7.408], [8.171, 8.088, 7.758], [4.867, 10.263, 12.286], [9.475, 1.37, 5.484], [5.433, 10.312, 6.464], [2.934, 5.294, 9.167], [9.755, 8.66, 9.76], [9.254, 0.103, 11.521], [9.619, 8.668, 8.158], [2.504, 10.096, 6.726], [2.319, 4.42, 5.471], [2.261, 8.677, 5.924], [0.765, 8.012, 5.864], [7.11, 6.781, 9.899], [1.303, 0.606, 6.353], [10.314, 9.224, 5.253], [8.081, 8.224, 11.85], [5.412, 8.695, 6.147], [7.575, 3.194, 5.394], [2.57, 4.962, 13.095], [4.942, 10.165, 10.69], [4.386, 5.533, 9.918], [6.739, 7.858, 11.034], [8.93, 1.669, 11.061], [9.948, 4.259, 9.761], [4.936, 7.294, 6.889], [5.104, 5.472, 11.344], [0.639, 3.989, 11.018], [6.409, 2.52, 7.696], [6.594, 1.3, 8.758], [6.242, 6.45, 7.336], [1.929, 4.35, 10.006], [8.523, 5.543, 8.316], [9.444, 9.006, 11.311], [10.264, 0.127, 6.137], [7.996, 1.482, 9.646], [1.608, 3.845, 12.45], [6.306, 10.461, 14.543], [5.724, 6.95, 11.97], [6.193, 9.17, 10.348], [9.132, 2.937, 5.801], [0.816, 5.0, 5.724], [6.099, 10.469, 7.947], [0.093, 8.235, 12.156], [6.217, 2.586, 6.071], [9.75, 4.507, 8.19], [10.305, 5.451, 11.736], [9.269, 3.171, 7.405], [0.504, 5.069, 7.322], [4.152, 6.164, 6.013], [0.719, 6.55, 5.16], [3.645, 9.184, 10.377], [3.755, 4.588, 6.243], [4.052, 4.941, 12.436], [2.544, 9.824, 8.318], [3.454, 4.271, 7.807], [10.154, 6.602, 14.137], [7.463, 6.754, 8.329], [1.613, 1.992, 16.13], [6.387, 4.514, 11.433], [3.888, 0.28, 6.323], [4.923, 3.544, 5.745], [2.969, 8.399, 9.121], [9.679, 10.195, 7.6], [9.406, 0.583, 19.252], [2.774, 2.364, 20.888], [0.049, 2.356, 21.082], [4.179, 7.606, 21.378], [2.807, 0.607, 22.839], [8.058, 0.608, 22.839], [6.556, 3.476, 13.314], [7.913, 7.795, 14.944], [0.042, 5.853, 21.087], [8.052, 4.107, 22.854], [10.169, 3.646, 15.044], [7.992, 9.946, 16.502], [4.223, 2.538, 16.874], [4.554, 5.207, 16.989], [9.425, 4.103, 21.378], [2.802, 4.105, 22.848], [0.368, 0.601, 22.898], [10.151, 6.147, 16.813], [2.766, 5.85, 20.891], [3.683, 0.355, 14.595], [8.016, 5.85, 20.892], [8.425, 2.303, 18.79], [8.025, 2.366, 20.892], [0.049, 9.351, 21.079], [7.124, 2.84, 15.152], [4.885, 9.833, 16.872], [1.516, 2.355, 22.47], [8.055, 7.604, 22.843], [3.006, 6.983, 16.58], [5.614, 7.61, 22.908], [3.308, 5.934, 18.651], [3.361, 0.724, 16.488], [5.194, 2.092, 13.304], [9.353, 4.106, 19.181], [4.178, 4.107, 21.378], [6.767, 2.359, 22.475], [5.295, 9.355, 21.086], [2.86, 4.913, 14.742], [6.793, 8.088, 17.907], [1.535, 7.154, 18.783], [9.164, 7.406, 19.217], [1.752, 4.663, 18.014], [9.722, 0.633, 14.824], [0.364, 7.604, 22.903], [6.093, 3.896, 16.531], [5.618, 0.607, 22.9], [9.43, 7.602, 21.375], [5.611, 4.107, 22.907], [8.506, 9.362, 18.577], [4.184, 0.609, 21.374], [2.803, 7.604, 22.845], [6.762, 5.856, 22.478], [5.3, 2.36, 21.085], [6.391, 8.82, 15.94], [5.292, 5.858, 21.092], [1.519, 8.31, 17.036], [2.773, 9.354, 20.89], [9.137, 5.306, 15.297], [0.154, 5.72, 18.63], [10.053, 8.929, 17.237], [1.515, 9.351, 22.47], [2.255, 9.997, 17.505], [8.025, 9.354, 20.891], [9.607, 9.059, 15.298], [0.361, 4.102, 22.904], [9.435, 0.603, 21.373], [6.765, 9.356, 22.472], [4.231, 0.631, 19.225], [5.558, 4.901, 14.651], [1.511, 5.851, 22.474], [4.356, 7.618, 19.231], [5.251, 9.492, 18.84], [6.618, 2.904, 18.207], [6.644, 6.568, 13.905], [6.897, 0.108, 18.838], [4.22, 4.268, 19.32], [9.147, 2.067, 16.937], [7.952, 5.117, 13.512], [7.569, 6.316, 18.651], [7.56, 5.241, 16.811], [8.429, 4.734, 11.478], [0.995, 8.709, 15.154], [2.564, 3.721, 16.49], [1.963, 6.447, 12.791], [5.165, 7.432, 14.95], [4.791, 2.455, 18.926], [10.42, 2.036, 15.706], [4.137, 6.089, 15.488], [7.803, 1.085, 15.504], [8.037, 2.59, 12.088]]}, "structure_after_r2SCAN": {"cell_angstrom": [10.5, 10.5, 28.0], "elements": "O Si O O Si O O O O O O O Si Si O O Si Si O O Si O O O O O O Si Si O Si Si O Si Si Si O Si O O O Si Si O O O O O Si Si O O Si Si O O O O O O Si O O O O Si O O O O Si O O O O Hf O O Hf O O O O O O O Hf O O O O O O Hf O O O O Hf O O O Hf Hf O O Hf Hf O O O O O O O O Hf O Hf O Hf Hf O Hf O Hf O Hf O Hf Hf O Hf O O Hf O Hf Hf O O Hf O Hf O Mg O O O O Mg O Mg O Mg O O Mg Ge Ge Mg O", "tags": "111010100010011100000100100111111011000101011111000100100001010010110010122222112211112221212122112212111122211111121222122221212111212122211211111111111111111111", "positions_angstrom": [[2.215, 6.879, 9.368], [0.346, 6.58, 12.726], [10.408, 2.371, 11.076], [10.174, 3.996, 5.092], [4.983, 0.374, 13.708], [6.128, 1.006, 5.57], [5.403, 1.048, 9.976], [4.032, 7.667, 8.194], [0.287, 7.834, 7.408], [8.171, 8.088, 7.758], [4.901, 10.131, 12.274], [9.475, 1.37, 5.484], [5.433, 10.312, 6.464], [2.934, 5.285, 9.167], [9.786, 8.602, 9.751], [9.285, 0.027, 11.471], [9.619, 8.668, 8.158], [2.504, 10.096, 6.726], [2.319, 4.42, 5.471], [2.261, 8.677, 5.924], [0.765, 8.012, 5.864], [7.088, 6.755, 9.881], [1.303, 0.606, 6.353], [10.314, 9.224, 5.253], [8.065, 8.199, 11.817], [5.412, 8.695, 6.147], [7.575, 3.194, 5.394], [2.576, 4.833, 13.053], [4.949, 10.123, 10.682], [4.391, 5.526, 9.889], [6.716, 7.815, 11.027], [8.955, 1.581, 11.009], [9.961, 4.217, 9.739], [4.936, 7.294, 6.889], [5.114, 5.404, 11.31], [0.651, 3.922, 10.988], [6.409, 2.52, 7.696], [6.594, 1.3, 8.758], [6.242, 6.45, 7.336], [1.928, 4.329, 9.975], [8.523, 5.543, 8.316], [9.453, 8.928, 11.303], [10.264, 0.127, 6.137], [8.018, 1.421, 9.589], [1.627, 3.723, 12.382], [6.311, 10.293, 14.499], [5.728, 6.871, 11.948], [6.171, 9.108, 10.298], [9.132, 2.937, 5.801], [0.816, 5.0, 5.724], [6.099, 10.469, 7.947], [0.062, 8.116, 12.165], [6.217, 2.586, 6.071], [9.75, 4.507, 8.19], [10.305, 5.334, 11.744], [9.269, 3.171, 7.405], [0.504, 5.069, 7.322], [4.152, 6.164, 6.013], [0.719, 6.55, 5.16], [3.63, 9.173, 10.367], [3.755, 4.588, 6.243], [4.046, 4.862, 12.372], [2.544, 9.824, 8.318], [3.454, 4.271, 7.807], [10.096, 6.474, 14.129], [7.463, 6.754, 8.329], [1.667, 1.716, 16.047], [6.382, 4.426, 11.387], [3.888, 0.28, 6.323], [4.923, 3.544, 5.745], [2.963, 8.391, 9.117], [9.679, 10.195, 7.6], [9.472, 0.247, 19.111], [2.827, 2.022, 20.753], [0.101, 2.014, 20.948], [4.231, 7.264, 21.243], [2.859, 0.265, 22.704], [8.111, 0.266, 22.705], [6.504, 3.297, 13.259], [7.893, 7.587, 14.81], [0.095, 5.511, 20.952], [8.105, 3.765, 22.719], [10.217, 3.363, 14.904], [8.058, 9.691, 16.383], [4.307, 2.26, 16.772], [4.609, 4.939, 16.887], [9.478, 3.761, 21.244], [2.855, 3.763, 22.714], [0.42, 0.259, 22.763], [10.214, 5.807, 16.71], [2.818, 5.508, 20.756], [3.68, 0.13, 14.604], [8.068, 5.508, 20.758], [8.502, 1.968, 18.663], [8.078, 2.025, 20.758], [0.102, 9.009, 20.944], [7.166, 2.602, 15.033], [4.869, 9.489, 16.782], [1.569, 2.013, 22.336], [8.108, 7.262, 22.709], [3.04, 6.717, 16.522], [5.666, 7.268, 22.773], [3.351, 5.612, 18.556], [3.39, 0.427, 16.526], [5.13, 1.931, 13.299], [9.425, 3.76, 19.054], [4.231, 3.765, 21.243], [6.82, 2.017, 22.34], [5.347, 9.013, 20.952], [2.888, 4.701, 14.675], [6.836, 7.805, 17.778], [1.569, 6.831, 18.699], [9.205, 7.069, 19.084], [1.806, 4.351, 17.906], [9.793, 0.347, 14.687], [0.416, 7.262, 22.768], [6.105, 3.585, 16.449], [5.671, 0.265, 22.766], [9.483, 7.26, 21.24], [5.664, 3.765, 22.772], [8.558, 9.046, 18.454], [4.237, 0.267, 21.24], [2.856, 7.262, 22.711], [6.815, 5.514, 22.344], [5.352, 2.018, 20.95], [6.436, 8.606, 15.838], [5.344, 5.516, 20.957], [1.536, 8.021, 16.968], [2.825, 9.012, 20.755], [9.159, 4.997, 15.242], [0.199, 5.394, 18.536], [10.053, 8.544, 17.097], [1.568, 9.009, 22.336], [2.202, 9.727, 17.472], [8.077, 9.012, 20.756], [9.672, 8.754, 15.161], [0.414, 3.76, 22.77], [9.488, 0.261, 21.238], [6.818, 9.014, 22.338], [4.271, 0.313, 19.049], [5.572, 4.658, 14.558], [1.564, 5.509, 22.34], [4.436, 7.272, 19.109], [5.309, 9.154, 18.734], [6.703, 2.592, 18.075], [6.671, 6.336, 13.871], [6.944, -0.203, 18.717], [4.289, 3.933, 19.184], [9.213, 1.782, 16.795], [7.975, 4.904, 13.467], [7.584, 6.024, 18.537], [7.596, 4.953, 16.694], [8.44, 4.553, 11.509], [1.074, 8.455, 15.076], [2.626, 3.427, 16.39], [1.944, 6.319, 12.806], [5.188, 7.192, 14.877], [4.899, 2.13, 18.83], [10.492, 1.75, 15.568], [4.166, 5.864, 15.427], [7.88, 0.838, 15.384], [8.034, 2.475, 12.011]]}, "run_times": ["melt and quench of 2 cells with the learned potential PET-MAD, 64 runs (162 atoms): 1,965 to 5,062 s each on 4 vCPUs (AMD EPYC, Intel Xeon).", "r²SCAN relaxation, 128 runs (162 atoms): 95 to 1,274 s each on 16 vCPUs (AMD EPYC, Intel Xeon).", "HSE06 single point, 3 runs (162 atoms): 422 to 584 s each on 16 vCPUs (AMD EPYC)."]}